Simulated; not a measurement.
{"formula": "HfTi2Ni4Sb4", "space_group": "I-42m", "property": "electronic permittivity and Born charges", "method": {"name": "HSE06 perturbation theory, with the ions held, on the structure from r²SCAN", "program": "dft", "known_error": "In our tests of HSE06 on 19 crystals without moments, the electronic permittivity was typically 2% from the measured one, and at worst 35% too low."}, "notes": ["The structure's stability wasn't tested in HSE06.", "The values leave out spin–orbit coupling."], "caution": "Some of these results are doubtful; see the notes after them.", "structure": {"cell": {"a": 5.94, "c": 11.722}, "sites": [["Hf", "2a", 0, 0, 0], ["Ti", "4d", 0, 0.5, 0.25], ["Ni", "8i", 0.2403, 0.2403, 0.1323], ["Sb", "4c", 0, 0.5, 0], ["Sb", "4e", 0, 0, 0.263]], "relaxed_in": "r²SCAN", "starting_structure": "a calculated one from the Open Quantum Materials Database"}, "values": {"electronic_permittivity": null, "refractive_index": null, "principal_refractive_indices": null, "birefringence": null, "reflectance_below_the_gap": null, "electronic_polarisability_Å3_per_formula_unit": null, "electronic_permittivity_tensor": null, "born_charges_e": null}, "ground_state": {"method": "r²SCAN", "program": "dft", "energy_above_hull_meV_per_atom": 6, "magnetic_order": "none"}, "notes_on_the_results": {"notes": ["Those differ slightly, which adds to the error of any difference between the runs, and can by itself fail a check.", "The numbers that follow are only as calculated, and are too unsure to count as results. The response to a field didn't converge with the k-points of our usual mesh, and no finer one was run.", "Electronic permittivity ε∞, with the ions held: 17.53 in the plane of a and b and 17.22 along c, with a mean of 17.42. Well below the gap and above the vibrations, the mean gives a refractive index of 4.174, and the birefringence is 0.037, with the lower index for a field along c.", "Born charges in e, as means over directions: Hf +2.94 (principal values +2.52, +3.15 and +3.15), Ti +2.77, Ni −3.17 (principal values −3.64, −3.34 and −2.53), Sb1 +0.79 (principal values +0.45, +0.65 and +1.27), Sb2 +1.31.", "Where the gap without exact exchange is narrow or closed, as it is here, HSE06's electronic permittivity can be far off.", "The remaining notes are on the crystal's structure and ground state.", "Without spin–orbit coupling, a narrow gap in r²SCAN of a compound of Sb, Te, Hg or Tl can be too wide as well as too narrow."]}, "run_times": {"this_property": ["HSE06 single point (11 atoms, 36 k-points): 45 s on 16 vCPUs (Intel Xeon).", "HSE06 DFPT permittivity and Born charges with their ground state (11 atoms, 36 k-points): 33 min on 16 vCPUs (Intel Xeon).", "r²SCAN DFPT permittivity and Born charges with their ground state (11 atoms, 36 k-points): 9.6 min on 4 vCPUs (Intel Xeon).", "r²SCAN DFPT permittivity and Born charges with their ground state (11 atoms, 147 k-points, further k-points of its own for the field's response): 21 s on 16 vCPUs (AMD EPYC).", "Together these used 9.7 vCPU-hours."]}}